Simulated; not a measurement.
{"formula": "GaAl2(PO4)3", "space_group": "C2", "property": "orbital make-up of the electronic states", "method": {"name": "r²SCAN, with Löwdin's projections of the states", "program": "our DFT code", "known_error": "In our tests on 61 crystals, our DFT code and VASP agreed within 0.05 eV on a centre and 1 point on a share nine times in ten, but another choice of orbitals often changes a share by 10 to 60% of itself, and typically moves a centre by 0.1 eV, or by 0.3 for an early metal's d and 0.7 for a metal's p."}, "notes": ["Our DFT code projects the states on free atoms' orbitals, made orthogonal by Löwdin's method, and our own script averages over energy, so counts and shares are approximate.", "A shell's centre is the mean energy of the middle 80% of its filled states, over all its element's atoms, and its marks are the means around their 10% and 90% points. Its count includes its share of the bonds, so a formally empty shell has one too.", "What a shell has below the lowest energy that is counted, as in the 2s bands of N, O and F, is left out, so its count can be short.", "Energies are from the valence-band top, and states are counted down to −12 eV, or −17 for Ga 4s. A shell may have gaps between its marks, so its centre is a mean and needn't be a level. Weight in a distant band can pull a mark far out, and the centre too.", "The shares of the highest filled and the lowest empty state are means over any states that are degenerate with them. Those within 0.3 eV can differ, since a flatter band nearby can outweigh that state.", "The remaining notes are on the crystal's structure and ground state.", "The gap in r²SCAN is typically 20 to 30% too narrow, by our tests."], "caution": "Some of these results are doubtful; see the notes after them.", "structure": {"cell": {"a": 8.539, "b": 4.942, "c": 10.993, "beta": 90.58}, "sites": [["Ga", "2a", 0, 0.0021, 0], ["Al", "4c", 0.2304, 0.6976, 0.3329], ["P", "2b", 0, 0.0005, 0.5], ["P", "4c", 0.2292, 0.6994, 0.8322], ["O", "4c", 0.06, 0.8204, 0.3974], ["O", "4c", 0.0674, 0.7994, 0.8721], ["O", "4c", 0.1304, 0.1819, 0.55], ["O", "4c", 0.1589, 0.212, 0.0578], ["O", "4c", 0.2068, 0.3771, 0.2699], ["O", "4c", 0.2108, 0.4106, 0.7849]], "relaxed_in": "r²SCAN", "starting_structure": "a calculated one from the Materials Project"}, "values": {"filled_shells": {"Ga 4s": {"electrons_per_atom": 0.5, "centre_eV": -7.18, "lower_mark_eV": -8.8, "upper_mark_eV": -3.6}, "Ga 4p": {"electrons_per_atom": 0.8, "centre_eV": -4.37, "lower_mark_eV": -7.0, "upper_mark_eV": -1.6}, "Al 3p": {"electrons_per_atom": 0.7, "centre_eV": -4.32, "lower_mark_eV": -7.4, "upper_mark_eV": -1.4}, "P 3p": {"electrons_per_atom": 1.0, "centre_eV": -5.01, "lower_mark_eV": -6.4, "upper_mark_eV": -2.3}, "O 2p": {"electrons_per_atom": 5.1, "centre_eV": -2.56, "lower_mark_eV": -6.5, "upper_mark_eV": -0.3}}, "shares_within_0.3_eV_of_the_valence_band_top_percent": {"O 2p": 98, "the rest": 1}, "shares_within_0.3_eV_of_the_conduction_band_bottom_percent": {"Ga 4s": 34, "O 2p": 8, "Al 3p": 4, "Ga 4p": 1, "P 3p": 1, "the rest": 50}, "shares_of_the_highest_filled_state_percent": {"O 2p": 99, "the rest": 1}, "shares_of_the_lowest_empty_state_percent": {"Ga 4s": 33, "O 2p": 7, "Al 3p": 1, "P 3p": 1, "the rest": 59}}, "ground_state": {"method": "r²SCAN", "program": "our DFT code", "energy_above_hull_meV_per_atom": 0, "magnetic_order": "none"}, "notes_on_the_results": {"notes": ["The rest of the states lies in shells that aren't named, such as most elements' outer s, or in no orbital, as between the atoms. At the conduction-band bottom it is so large that the named shells are a poor description."]}, "run_times": {"this_property": ["Our DFT code, r²SCAN single point with density of states (18 atoms, 108 k-points, 845-point k-mesh for the density of states): 42 s on 16 vCPUs (AMD EPYC)."]}}